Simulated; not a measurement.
{"formula": "LaSe2", "space_group": "P4/nmm", "property": "surface energy and work function", "of": {"face": "(0 0 1)", "termination": "Se, with La at 0.78 Å beneath it as cut"}, "method": {"name": "r²SCAN+rVV10 on a slab", "program": "dft", "known_error": "In our r²SCAN tests, work functions were 0.2 eV too low on average and up to 0.7 (37 faces of 16 crystals), and five elements' mean surface energies within 21% of measurement; compounds' are untested."}, "notes": ["The surface stress is rough: in our test on one face of a metal, it went from 0.8 to 1.9 N/m with the mesh and the thickness.", "The cut breaks 11.3 La–Se (3.10 Å) bonds per nm², for the two new faces together.", "The slab is bare and stoichiometric. A learned potential (PET-OMat) chose its cut and starting positions, from which r²SCAN+rVV10 relaxed it. A reconstruction may have been missed, and no other thickness was tried.", "The remaining notes are on the crystal's structure and ground state.", "A real form can lie above another if it is made at high pressure or temperature. DFT can also misrank two forms, as r²SCAN puts rutile above anatase, and hcp Co above bcc."], "caution": "The crystal's structure or ground state is in some doubt; see the notes after the results.", "values": {"surface_energy_J_per_m2": 0.61, "work_function_eV": 5.11, "tensile_surface_stress_averaged_over_directions_N_per_m": 2.1, "outer_atoms_move_out_from_slab_middle_A": {"Se": 0.07}}, "structure": {"origin_choice": 2, "cell": {"a": 4.213, "c": 8.636}, "sites": [["La", "2c", 0.25, 0.25, 0.2754], ["Se", "2a", 0.75, 0.25, 0], ["Se", "2c", 0.25, 0.25, 0.6345]], "relaxed_in": "r²SCAN+rVV10", "starting_structure": "a calculated one from the Materials Project", "slab": {"atoms": 12, "thickness_A": 17.3, "surface_cell": {"a": 4.21, "b": 4.21, "gamma": 90.0}}}, "ground_state": {"method": "r²SCAN+rVV10", "program": "dft", "energy_above_hull_meV_per_atom": 35, "magnetic_order": "none"}, "notes_on_the_results": {"notes": ["The remaining notes are on the crystal's structure and ground state.", "The crystal lies 35 meV per atom above another structure of this formula, one from the Materials Project in space group P2_1/c."]}, "run_times": {"this_property": ["The learned potential PET-OMat, first guess at the structure, which DFT may not use (6 atoms): 6 s on 4 vCPUs (AMD EPYC).", "The learned potential PET-OMat, screening and relaxations of candidate slabs, 3 runs (at most 112 atoms): from 45 s (1 face) to 2.8 min (12 faces) on 16 vCPUs (AMD EPYC), summing to 4.5 min.", "r²SCAN+rVV10 relaxation in a fixed cell, 4 runs (cell with vacuum): from 9 s (12 atoms, 81 k-points, 4 steps) to 2.2 min (48 atoms, 20 k-points, 6 steps) on 16 vCPUs (AMD EPYC), summing to 3.9 min.", "r²SCAN+rVV10 single point, 7 runs: from 10 s (12 atoms, 169 k-points, cell with vacuum) to 2.4 min (30 atoms, 60 k-points, cell with vacuum) on 16 vCPUs (AMD EPYC), summing to 6.5 min.", "r²SCAN+rVV10 single point (6 atoms, 1,352 k-points): 22 s on 4 vCPUs (AMD EPYC).", "r²SCAN+rVV10 single point with band energies, 2 runs (cell with vacuum): 59 s (24 atoms, 91 k-points, bands at 26 k-points) and 3.1 min (48 atoms, 42 k-points, bands at 17 k-points) on 16 vCPUs (AMD EPYC).", "Together these used 5.1 vCPU-hours.", "These runs were for 4 cuts of its faces together."]}}